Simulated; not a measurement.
{"formula": "BeGeAsP", "space_group": "I2_12_12_1", "property": "surface energy and band edges", "of": {"face": "(0 0 1)", "terminations": ["BeGe, with 2 P at 1.28 Å beneath it as cut", "2 As, with BeGe at 1.38 Å beneath it as cut"]}, "method": {"name": "r²SCAN on a slab", "program": "dft"}, "notes": ["The cut breaks 7.1 Be–As (2.25 Å) and 7.1 Ge–As (2.41 Å) bonds per nm², for the two new faces together.", "The slab's two sides differ, so its energy and stress are their means, and any pair of numbers is in the order of the terminations.", "The slab is bare and stoichiometric. A learned potential (PET-OMat) chose its cut."], "caution": "Some of these results are doubtful; see the notes after them.", "structure": {"cell": {"a": 5.284, "b": 5.297, "c": 10.628}, "sites": [["Be", "4c", 0, 0.25, 0.1184], ["Ge", "4c", 0, 0.25, 0.6221], ["As", "4a", 0.2182, 0, 0.25], ["P", "4b", 0.25, 0.4777, 0]], "relaxed_in": "r²SCAN", "starting_structure": "a calculated one from the Open Quantum Materials Database", "slab": {"atoms": 64, "thickness_A": 21.3, "surface_cell": {"a": 7.48, "b": 7.48, "gamma": 89.9}}}, "values": {"mean_surface_energy_J_per_m2": null, "ionisation_energy_eV": null, "electron_affinity_eV": null}, "ground_state": {"method": "r²SCAN", "program": "dft", "energy_above_hull_meV_per_atom": 8, "magnetic_order": "none"}, "notes_on_the_results": {"notes": ["As cut, the slab has an electric field inside, from a polar cut or from charge that passes between its sides, and it wasn't relaxed. Another termination of this face needn't have one. Such a field tilts a slab's levels, and makes its energy depend on its thickness. So its figures are unreliable, and none is given as a value.", "The remaining notes are on the crystal's structure and ground state.", "At its size, the gap in r²SCAN is typically 20 to 40% too narrow, by our tests, and can be under half the real one."], "on_the_method": {"known_error": "None applies, since it gives no value."}}, "run_times": {"this_property": ["The learned potential PET-OMat, first guess at the structure, which DFT may not use (8 atoms): 7 s on 4 vCPUs (AMD EPYC).", "The learned potential PET-OMat, screening and relaxations of candidate slabs, 3 runs (at most 128 atoms): from 43 s (1 face) to 5.3 min (14 faces) on 16 vCPUs, summing to 7.0 min.", "r²SCAN single point, 28 runs: from 10 s (24 atoms, 16 k-points, cell with vacuum) to 4.4 min (80 atoms, 54 k-points, cell with vacuum) on 16 vCPUs (AMD EPYC), summing to 29 min.", "r²SCAN single point, 5 runs: from 21 s (8 atoms, 225 k-points) to 38 s (16 atoms, 144 k-points) on 4 vCPUs (AMD EPYC), summing to 2.4 min.", "r²SCAN relaxation in a fixed cell, 11 runs (cell with vacuum): from 22 s (24 atoms, 16 k-points, 5 steps) to 2.1 min (80 atoms, 12 k-points, 7 steps) on 16 vCPUs (AMD EPYC), summing to 11 min.", "r²SCAN single point with band energies, 4 runs (cell with vacuum): from 64 s (40 atoms, 25 k-points, bands at 20 k-points) to 2.4 min (80 atoms, 18 k-points, bands at 18 k-points) on 16 vCPUs (AMD EPYC), summing to 7.5 min.", "r²SCAN single point with band energies, 2 runs (8 atoms, bands at 1 k-point): 9 s (128 k-points) and 10 s (5×5×5 k-mesh) on 4 vCPUs (AMD EPYC).", "HSE06 single point with band energies (8 atoms, 5×5×5 k-mesh, bands at 3 k-points): 28 s on 16 vCPUs (AMD EPYC).", "HSE06 single point, 5 runs (cell with vacuum): from 5.2 min (24 atoms, 9 k-points) to 2.4 h (48 atoms, 8 k-points) on 16 vCPUs (AMD EPYC), summing to 3.5 h.", "Together these used 71 vCPU-hours.", "These runs were for 6 cuts of its faces together."]}}